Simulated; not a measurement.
{"formula": "KH7C3O3", "space_group": "C2/m", "property": "one free layer's structure and bands, and the energy to peel it off the crystal", "method": {"name": "r²SCAN+rVV10, with HSE06 for the gap that is marked so", "program": "dft", "known_error": "In our tests its exfoliation energies lay within the wide scatter of measurements for three crystals and 35% under the one measurement for a fourth, the gaps of 11 monolayers were on average a fifth narrower than tunnelling spectra give on a substrate (which itself narrows them), and the ionisation energies of three dichalcogenides were within 0.15 eV of the usual values on a substrate, so that with the narrow gaps their affinities came out 0.4 to 0.6 eV too large, while wide-gap BN's ionisation energy was 1.5 eV too small. Those tests were all without HSE06."}, "notes": ["Here k is in the reciprocal vectors of the layer's cell.", "The layer's values leave out spin–orbit coupling.", "The shortest contact between the crystal's layers is H–H.", "The layer was relaxed with about 14 Å of vacuum between its images, keeping its symmetry, and wasn't tested for distortions or unstable vibrations. Its cell is converged to about 0.3% by its stress, with any steps made between relaxations in fixed cells.", "The space group and the ground state are the bulk crystal's, as are the sizes of the errors in the later notes, though their warnings about the method hold for the layer too.", "The remaining notes are on the crystal's structure and ground state.", "The gap in r²SCAN+rVV10 is typically 20 to 30% too narrow, by our tests."], "caution": "Some of these results are doubtful; see the notes after them.", "structure": {"free_layer": {"layer_group_in_its_standard_setting": "c2/m11", "cell": {"a": 5.191, "b": 5.191, "gamma": 90.77}, "columns": ["element", "x", "y", "height_Å"], "atoms": [["K", 0.7824, 0.7824, -0.556], ["K", 0.2176, 0.2176, 0.556], ["H", 0.3495, 0.3495, -3.761], ["H", 0.2291, 0.9021, -3.59], ["H", 0.9021, 0.2291, -3.59], ["H", 0.5439, 0.969, -2.999], ["H", 0.969, 0.5439, -2.999], ["H", 0.3236, 0.6823, -1.622], ["H", 0.6823, 0.3236, -1.622], ["H", 0.3177, 0.6764, 1.622], ["H", 0.6764, 0.3177, 1.622], ["H", 0.031, 0.4561, 2.999], ["H", 0.4561, 0.031, 2.999], ["H", 0.0979, 0.7709, 3.59], ["H", 0.7709, 0.0979, 3.59], ["H", 0.6505, 0.6505, 3.761], ["C", 0.3379, 0.9933, -2.766], ["C", 0.9933, 0.3379, -2.766], ["C", 0.2818, 0.2818, -2.765], ["C", 0.7182, 0.7182, 2.765], ["C", 0.0067, 0.6621, 2.766], ["C", 0.6621, 0.0067, 2.766], ["O", 0.4106, 0.4106, -1.731], ["O", 0.2773, 0.8747, -1.528], ["O", 0.8747, 0.2773, -1.528], ["O", 0.1254, 0.7227, 1.528], ["O", 0.7227, 0.1254, 1.528], ["O", 0.5894, 0.5894, 1.731]], "relaxed_in": "r²SCAN+rVV10"}, "bulk_crystal": {"cell": {"a": 7.339, "b": 7.347, "c": 8.872, "beta": 92.93}, "sites": [["K", "4i", 0.213, 0, 0.4367], ["H", "4i", 0.3718, 0, 0.9247], ["H", "8j", 0.0129, 0.3215, 0.6821], ["H", "8j", 0.0893, 0.1648, 0.9035], ["H", "8j", 0.2249, 0.2107, 0.1624], ["C", "4i", 0.2988, 0, 0.8116], ["C", "8j", 0.1834, 0.1732, 0.8108], ["O", "4i", 0.4205, 0, 0.6956], ["O", "8j", 0.0863, 0.2022, 0.6709]], "relaxed_in": "r²SCAN+rVV10", "starting_structure": "a measured one from the Crystallography Open Database"}}, "values": {"exfoliation_energy_meV_per_Å2": 12.4, "exfoliation_energy_meV_per_atom": 12, "layer_band_gap_eV": 4.41, "layer_gap_is_direct": false, "layer_least_direct_gap_eV": 4.89, "layer_valence_top_at": "k = (0.5, −0.5)", "layer_conduction_bottom_at": "Γ", "layer_band_gap_hse06_eV": 4.99, "layer_ionisation_energy_eV": 5.04, "layer_electron_affinity_eV": 0.64, "layer_magnetic_order": "none", "layer_thickness_between_outermost_nuclei_Å": 7.52, "layer_strain_when_freed_percent": {"least": -0.7, "greatest": 0.6}, "layer_spacing_in_the_crystal_Å": 8.86, "shortest_contact_between_layers_Å": 2.21}, "ground_state": {"method": "r²SCAN+rVV10", "program": "dft", "energy_above_hull_meV_per_atom": 167, "magnetic_order": "none"}, "notes_on_the_results": {"notes": ["Where the edges lie is less sure than the gap, since other valleys may come close.", "In HSE06, by the DFT code, at the same positions and without spin–orbit coupling, the layer's gap is 4.99 eV, indirect by 0.57 eV. The crystal's gap in HSE06 is 5.52 eV.", "The lowest empty level lies so near the vacuum's that it may be a diffuse state, which spreads out from the layer's faces. Its depth, and so the gap and the affinity, can depend much on the functional."]}, "run_times": {"this_property": ["r²SCAN+rVV10 single point, 8 runs (28 atoms): from 6 s to 9 s (both of those: 75 k-points) on 16 vCPUs (AMD EPYC), summing to 58 s.", "r²SCAN+rVV10 relaxation in a fixed cell, 5 runs (28 atoms): from 7 s (75 k-points, 5 steps) to 14 s (25 k-points, cell with vacuum, 6 steps) on 16 vCPUs (AMD EPYC), summing to 51 s.", "r²SCAN+rVV10 single point with band energies, 2 runs (28 atoms, 25 k-points, cell with vacuum): 8 s (bands at 20 k-points) and 12 s (bands at 48 k-points) on 16 vCPUs (AMD EPYC).", "HSE06 single point with band energies, 2 runs (28 atoms, bands at 1 k-point): 19 s (30 k-points) and 21 s (15 k-points, cell with vacuum) on 16 vCPUs (AMD EPYC).", "Together these used 45 vCPU-minutes."]}}